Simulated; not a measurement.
{"formula": "CaGa2S4", "space_group": "Fddd", "property": "point defect", "of": {"defect": "Mg on Ga's site", "site": ["Ga", "32h", 0.0861, 0.3043, 0.2498]}, "method": {"name": "HSE06 supercell at one k-point, with the atoms held where r²SCAN left them after a search in PBEsol, and corrected for its size", "program": "VASP 6.6.1, with our DFT code for the band gap and the permittivities, and pydefect 0.10.1 for the correction", "known_error": "Only two deep acceptors' levels were checked, which were 0.06 and 0.13 eV deeper than measured; it binds localised holes less deeply than our study in r²SCAN, by up to 2 eV in the widest gaps."}, "notes": ["Only the nearest neighbours are listed, so longer bonds may be left out.", "The remaining notes are on the crystal's structure and ground state.", "The gap in r²SCAN is typically 20 to 30% too narrow, by our tests."], "caution": "Some of these results are doubtful; see the notes after them.", "values": {"host_band_gap_eV": 3.95, "stable_charges": [0, -1], "further_charges_may_be_stable": true, "transition_levels": [{"charges": "0/-1", "above_valence_band_eV": 0.36, "below_conduction_band_eV": 3.59}]}, "structure": {"origin_choice": 2, "cell": {"a": 12.15, "b": 20.129, "c": 20.23}, "sites": [["Ca", "8a", 0.125, 0.125, 0.125], ["Ca", "8b", 0.125, 0.125, 0.625], ["Ca", "16g", 0.125, 0.125, 0.3728], ["Ga", "32h", 0.0861, 0.3043, 0.2498], ["Ga", "32h", 0.1243, 0.2617, 0.7507], ["S", "32h", 0.0008, 0.3439, 0.4986], ["S", "32h", 0.0015, 0.2502, 0.6653], ["S", "32h", 0.0014, 0.0002, 0.9147], ["S", "32h", 0.0158, 0.0814, 0.7512]], "relaxed_in": "r²SCAN", "starting_structure": "a calculated one from the Materials Project"}, "ground_state": {"method": "r²SCAN", "program": "our DFT code", "energy_above_hull_meV_per_atom": 0, "magnetic_order": "none"}, "notes_on_the_results": {"notes": ["Charges from +3 to −1 were calculated, in a supercell of 56 atoms whose images lie 11.8 Å apart. There, at one mean-value k-point, away from Γ, VASP relaxed 16 defect structures with PBEsol, and then, with r²SCAN, the best at each charge that the defect held. A relaxation stops, often at its first step in the second functional, once it is predicted to gain under 4 meV more in the first or 8 meV in the second, and that gain is counted. One that runs out of steps may have up to 50 meV left. The size correction (after Kumagai and Oba) uses a static permittivity of 8.9 to 11.3 by axis. Of two sites it is on the one that is lowest at a charge of −1, by 0.08 eV in PBEsol. Its other charges were started only there, and on another site its levels may differ.", "VASP then ran HSE06 on two of the defect's structures and on the perfect cell, with the atoms held. Those are the states that were stable in r²SCAN or might become so, and the hybrid hasn't tested any other charge. The valence-band top is the perfect cell's highest level, moved by r²SCAN's step from its k-point to the true top, and the gap of 4.0 eV is HSE06's by our DFT code.", "As the Fermi level rises through the gap, the defect's charge goes from 0 to −1. (0/−1) lies 0.36 eV above the valence-band top and 3.59 eV below the conduction-band bottom. No positive state was found to be stable in the gap (but no starting structure put a second hole into the first one's distortion).", "Counting from the valence-band top, the study from r²SCAN's energies, in the same gap, has (0/−1) at 0.65 eV. That study's energy at a charge of 0 isn't plain r²SCAN's, whose self-interaction tends to spread a carrier. The trapped hole's energy is taken from its orbital, as calculated in the same structure without that carrier.", "At a charge of −1, it has 4 S at 2.35 to 2.43 Å, where Ga had 4 S at 2.25 to 2.30 Å. At a charge of 0, with one unpaired electron and 72% of the atoms' spin on two S, it has 4 S at 2.35 to 2.56 Å, where Ga had 4 S at 2.25 to 2.30 Å.", "With self-interaction taken out, the study in r²SCAN traps a hole 0.65 eV from the valence-band top, at a charge of 0. Methods can differ by half an eV or more on such a carrier, even on one structure.", "HSE06 often makes so wide a gap too narrow, by a few tenths of an eV or, in the widest, by over 2 eV, so levels may lie further from one edge or both than is given, and one just inside the true gap may be missed."]}, "run_times": {"this_property": ["Our DFT code, r²SCAN single point (56 atoms, 2×2×2 k-mesh): 32 s on 4 vCPUs (AMD EPYC).", "Our DFT code, HSE06 single point with band energies (56 atoms, 4 k-points, bands at 4 k-points): 9.2 min on 32 vCPUs (AMD EPYC).", "Our DFT code, r²SCAN single point with band energies (56 atoms, 3×3×3 k-mesh, bands at 4 k-points): 23 s on 16 vCPUs (AMD EPYC).", "Our DFT code, r²SCAN DFPT Γ-point phonons, permittivity and Born charges with their ground state (56 atoms, 2×2×2 k-mesh, further k-points of its own for the field's response): 4.0 min on 16 vCPUs (AMD EPYC).", "pydefect, finite-size charge corrections, 25 runs: 2 to 3 s each on 4 vCPUs, summing to 58 s.", "Its runs, timed or not, include those on the perfect crystal, and the semilocal search for the defect's structures."]}}